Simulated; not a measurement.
{"formula": "Tb2Ru2O7", "space_group": "Fd-3m", "property": "Mössbauer parameters", "of": {"nucleus": "99Ru"}, "method": {"name": "r²SCAN", "program": "our DFT code", "known_error": "In our tests its isomer shifts missed 11 measured ones by 0.06 mm/s on average, of a range of 1.9."}, "notes": ["The parameters are for atoms at rest. Velocities are for the γ ray of 89.4 keV. The coupling is eQVzz, for the excited level's tabulated quadrupole moment Q of +231 mb (Stone, IAEA, INDC(NDS)-0833, 2021).", "The hyperfine field rests on the calculated magnetic order, leaves out its orbital and dipolar parts, which can be as large, and isn't given as a value. In our tests on two oxides, with parallel spins, it was 0.9 and 2.9 times the measured one.", "The isomer shift is against Ru metal, from the density at the nucleus by a straight line that is fitted to the measured shifts of 11 sites. Four of those are complex ions, which we calculated in salts of our own choice. We haven't compared this nucleus's calculated couplings with measured ones. Any hyperfine field from the 4f moments of Tb is left out.", "The gradients are those of the magnetic state, whose order, uneven filling of the orbitals or slight distortion can give a site a gradient or an asymmetry that the structure's symmetry forbids.", "The gradient at Ru depends on how its open d shell is filled, which spin–orbit coupling, left out here, can change. In our tests on four salts of Fe with nearly degenerate d orbitals, the splittings were mostly 1.6 to 3 times too large.", "The remaining notes are on the crystal's structure and ground state.", "Tb is calculated as trivalent, with its 4f electrons held in the core, so their moment and levels are left out. Its PAW file is pslibrary's, regenerated with an added f projector that was set by agreement with VASP.", "Tb's filled 4f level can really lie above the anions' bands, and narrow the gap greatly.", "r²SCAN can choose the wrong magnetic order, or give one to a crystal that really has none."], "caution": "The crystal's structure or ground state is in some doubt; see the notes after the results.", "values": {"sites": {"Ru": {"isomer_shift_mm_per_s": -0.26, "quadrupole_coupling_mm_per_s": -1.23, "Vzz_1e21_V_per_m2": -15.9, "asymmetry": 0.04, "Vzz_axis": "along ⟨111⟩", "contact_hyperfine_field_T": null}}}, "structure": {"origin_choice": 2, "cell": {"a": 10.173}, "sites": [["Tb", "16c", 0, 0, 0], ["Ru", "16d", 0.5, 0.5, 0.5], ["O", "8a", 0.125, 0.125, 0.125], ["O", "48f", 0.4143, 0.125, 0.125]], "relaxed_in": "r²SCAN", "starting_structure": "a calculated one from the Materials Project"}, "ground_state": {"method": "r²SCAN", "program": "our DFT code", "energy_above_hull_meV_per_atom": 0, "magnetic_order_without_4f_moments": "antiferromagnetic", "kind_of_order_is_decided_in_this_method": false}, "notes_on_the_results": {"notes": ["At Ru the calculation gives a contact hyperfine field of size 39.6 T.", "By Löwdin's projections, Ru's d orbitals hold 6.16 electrons, and dxy + dx²−y² − (dxz + dyz)/2 − dz² is −0.69, with z along the axis of Vzz. These counts move charge from anions to cations, so they compare only between sites with like neighbours, and to about 0.03 electron. A positive imbalance makes Vzz more positive, but uneven p orbitals, which aren't counted, often outweigh it.", "The remaining notes are on the crystal's structure and ground state.", "The magnetic order is undecided, since the states that were compared may fill their orbitals differently.", "In its magnetic order, a distortion shifts atoms by up to 0.02 Å, which is averaged out in the structure that is given.", "Without a U, the gap in r²SCAN of a compound with moments on an open d shell can be several times too narrow.", "The ground state leaves out spin–orbit coupling, which is strong on Ru, and can change or remove the moments, and with them the order and any gap."]}, "run_times": {"this_property": ["Our DFT code, r²SCAN single point with electric field gradients (44 atoms, 72 k-points, spin-polarised): 78 s on 16 vCPUs (AMD EPYC).", "Our DFT code, r²SCAN single point (44 atoms, 72 k-points, spin-polarised): 98 s on 16 vCPUs (AMD EPYC).", "Together these used 47 vCPU-minutes."]}}